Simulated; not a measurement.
{"material": "amorphous Si₅₃C₃₀H₁₀N₇ at 2.502 g/cm³", "nominal_atomic_percent": {"C": 30.0, "H": 10.0, "N": 7.0, "Si": 53.0}, "how_its_cells_were_made": "Learned potentials (NEPs) cooled 6 melts of about 106 atoms (starting temperature 3300 to 3800 K) at 7.4 to 130 K/ps, at the stated density. Of several coolings of each, the amorphous one of lowest energy was annealed by the learned potential PET-MAD. The amorphous ones were 1 from NEP89 and 5 from the NEP fitted to PBEsol. VASP, in r²SCAN+rVV10 without spin, then relaxed each glass's atoms at 0 K. Springs hindered gas molecules from forming while it was hot. The density is an input. So fast a quench leaves far more dangling bonds than a real film has, and the composition may really crystallise or unmix.", "cells": 6, "density": {"method": "It's an input.", "g_per_cm3": 2.5}, "pressure": {"method": "The static pressure at that density, in r²SCAN+rVV10 by our DFT code.", "known_error": "It was within 1.5 GPa of VASP's in 19 films. It depends on the quench, and isn't a prediction of a deposited film's stress.", "gpa": -4.5}, "thermal_conductivity": {"method": "Calculated by the harmonic theory of Allen and Feldman, in r²SCAN+rVV10 without spin, by our plane-wave PAW DFT code. That relaxed each cell's atoms again at its volume, to 0.003 eV/Å, and found its force constants by perturbation theory, at 500 eV and the k-point (¼, ¼, ¼). They were interpolated to 4×4×4 wavevectors, with the long-ranged forces of the Born charges. Those forces are left out in cells 4 and 5, where the filled and empty levels at that k-point, which may be a defect's, lie within 0.5 eV, and the levels there are smeared by 0.05 eV. A mode's diffusivity sums its couplings to the others by the heat flux, and we gave that sum's delta function a Gaussian's standard deviation of 1.5 to 1.6 meV, which is four spacings of the lower half of the modes. The modes have Bose–Einstein statistics, and the structure is frozen at every temperature. Anharmonicity, the long free paths of sound waves, any electrons' heat and a film's interfaces are left out.", "known_error": "It failed its check, and can read far too low. For 17 films of silicon nitride, silicon and carbon at room temperature, it gave a median 0.7 of the measured value, and 0.4 to 1.0 for eight in ten. It told them apart no better than one constant does. Hydrogenated silicon came out at a third of the measured value, and a bulk diamond-like carbon at under a tenth. Three carbon films read 0.8 to 1.5 at room temperature, and 0.4 to 0.9 at 100 K.", "numerical_tests": "In tests on ten networks' cells, more k-points moved the value at 300 K by 1% or less, and the Born charges' forces by up to 3%. Twice the atoms raised silicon's by 11%. VASP's force constants, with our own sum, agreed within about 1% in one cell.", "cautions": ["Some of these results are doubtful; see the notes after them."], "at_300_k_w_per_m_k": 0.949, "its_standard_error_over_the_cells": 0.01, "by_cell_at_300_k_w_per_m_k": {"1": 0.917, "2": 0.977, "3": 0.992, "4": 0.945, "5": 0.907, "6": 0.958}, "thermal_diffusivity_at_300_k_mm2_per_s": 0.493, "by_temperature_w_per_m_k": {"100 K": 0.426, "150 K": 0.638, "200 K": 0.783, "250 K": 0.881, "300 K": 0.949, "400 K": 1.03, "500 K": 1.08, "600 K": 1.11}, "notes_on_the_results": {"cautions": ["In cell 3, halving or doubling the Gaussian changes the value at 300 K by 11%.", "In every cell, halving or doubling the Gaussian changes the value at 100 K by 17 to 23%."]}}, "minimum_thermal_conductivity": {"method": "Cahill and Pohl's formula, for comparison, with the speeds of sound from Voigt's averages of VASP's r²SCAN+rVV10 elastic constants. For those a learned potential proposed how the ions follow a strain.", "known_error": "For 17 films, the value at 300 K was a median 0.75 of the measured one, and 0.55 to 1.5 for eight in ten. It told them apart no better than one constant does.", "longitudinal_and_transverse_speeds_km_per_s": [8.98, 5.55], "at_300_k_w_per_m_k": 1.4, "at_high_temperature_w_per_m_k": 2.0}, "thermodynamics": {"method": "Our harmonic sums over the same r²SCAN+rVV10 modes of our DFT code, at constant volume.", "known_error": "They weren't checked against measurements. They leave out anharmonicity, expansion, the glass transition and the configurational entropy.", "heat_capacity_j_per_g_k": {"100 K": 0.199, "150 K": 0.374, "200 K": 0.531, "250 K": 0.663, "300 K": 0.77, "400 K": 0.92, "500 K": 1.01, "600 K": 1.08}, "vibrational_entropy_at_300_k_j_per_k_and_mole_of_atoms": 11.7, "zero_point_energy_mev_per_atom": 105.0}, "vibrations": {"method": "Our sums over the same harmonic r²SCAN+rVV10 modes and Allen–Feldman diffusivities of our DFT code, with the cells pooled. A participation ratio is 1 where all atoms share a mode's energy equally.", "known_error": "They weren't checked against measurements. In four cells of various glasses, VASP's wavenumbers agreed within about 5 cm⁻¹ (root mean square). So small a cell describes the lowest band poorly, and overstates a localised mode's participation ratio.", "columns": ["per cent of the modes", "their mean diffusivity in mm²/s", "per cent of the conductivity at 300 K", "their mean participation ratio at Γ", "per cent of the infrared intensity at Γ, by the Born charges of cells 1, 2, 3 and 6"], "by_wavenumber_per_cm": {"0 to 200": [9.5, 1.172, 36.2, 0.32, 0.7], "200 to 400": [29.2, 0.556, 46.1, 0.4, 3.1], "400 to 600": [21.9, 0.264, 12.8, 0.32, 9.7], "600 to 800": [21.4, 0.118, 3.5, 0.17, 53.8], "800 to 1000": [13.1, 0.1, 1.3, 0.11, 23.4], "1000 to 1200": [1.6, 0.016, 0.0, 0.03, 2.2], "1200 to 1400": [0.1, 0.018, 0.0, 0.02, 0.8], "1400 to 1600": [0.3, 0.014, 0.0, 0.01, 1.6], "1600 to 1800": [0.1, 0.018, 0.0, 0.01, 0.8], "1800 to 2000": [0.1, 0.002, 0.0, 0.01, 0.4], "2000 to 2200": [2.0, 0.002, 0.0, 0.01, 3.2], "2200 to 2400": [0.6, 0.001, 0.0, 0.01, 0.4], "2800 to 3000": [0.2, 0.0, 0.0, 0.01, 0.0], "3000 to 3200": [0.1, 0.0, 0.0, 0.01, 0.0]}}, "dielectric_response": {"method": "Perturbation theory in r²SCAN+rVV10 by our DFT code, on a shifted 2×2×2 mesh, with the ions' part from the harmonic modes at Γ. One soft mode can dominate that part in a cell, so these are medians over cells 1, 2, 3 and 6.", "known_error": "These weren't checked against measurements, and defect levels in a quenched cell's gap can inflate them. In 16 cells the electronic constant was a median 7% above that of a method in VASP, and the static one 11%.", "electronic_dielectric_constant": 8.89, "static_dielectric_constant": 13.1, "mean_born_charges_e": {"C": -2.77, "H": -0.68, "N": -3.11, "Si": 2.08}}, "run_times": ["r²SCAN+rVV10 relaxation, perturbation theory with a field and Allen–Feldman sums in our DFT code, 4 runs (106 to 107 atoms): 668 to 730 s each on 16 vCPUs (AMD EPYC).", "r²SCAN+rVV10 relaxation, perturbation theory and Allen–Feldman sums in our DFT code, 2 runs (106 atoms): 517 to 541 s each on 16 vCPUs (AMD EPYC)."]}